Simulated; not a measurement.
{"formula": "SrMgPd2Si2", "space_group": "P-3m1", "property": "optical response and colour of a metal", "method": {"name": "r²SCAN", "program": "dft", "known_error": "In our tests on 21 metals, its reflectance near 633 nm missed the measured one by 4 percentage points in the median, but by 19 to 28 in copper, TiN and AuAl₂, and in an earlier test by 38 in VN."}, "notes": ["The spectrum is that of independent particles, without local fields or spin–orbit coupling. The free electrons' damping isn't calculated, but taken as 0.1 eV. The transitions between bands are smeared by 0.1 eV, and their lifetimes, which would smooth peaks and dips, are left out.", "A reflectance is a flat surface's at normal incidence, and the colour is that of its mirror reflection in daylight. They and ε are means over polarisations. The film is free-standing and has that mean ε, and the sunlight is AM1.5G. The sphere is far smaller than the wavelength, and a value for a range is a mean over photon energy. The dip is the lowest clear local minimum from 390 to 750 nm, and its place is only rough.", "The lowest plasmon is taken as the first energy at which ε₁ rises through zero with an ε₂ under 2, or under 5 if that zero is sharp. The strongest peak of energy loss can lie far higher. Over 8 eV ε₁ often grazes zero, so the plasmon can be many eV wide, and another zero could have counted. Its energy hasn't been tested against measurement."], "structure": {"cell": {"a": 4.288, "c": 7.312}, "sites": [["Sr", "1a", 0, 0, 0], ["Mg", "1b", 0, 0, 0.5], ["Pd", "2d", "1/3", "2/3", 0.3404], ["Si", "2d", "1/3", "2/3", 0.6962]], "relaxed_in": "r²SCAN", "starting_structure": "a calculated one from the Alexandria database"}, "values": {"unscreened_plasma_energy_of_free_electrons_eV": 5.39, "least_unscreened_plasma_energy_over_polarisations_eV": 1.78, "polarisation_of_plasmon_and_onset": "across c", "lowest_plasmon_eV": 14.25, "interband_onset_eV": null, "reflectance_percent": {"450 nm": 30, "550 nm": 65, "633 nm": 71, "650 nm": 71}, "permittivity_at_633_nm": {"ε1": -5.4, "ε2": 11}, "dip_in_reflectance": {"wavelength_nm": 410, "reflectance_percent": 27}, "interband_ε2": {"0.5 eV": 17, "0.75 eV": 36, "1 eV": 17, "1.25 eV": 13, "1.5 eV": 11, "2 eV": 9.9, "3 eV": 5.7, "5 eV": 6.7}, "plasmonic_quality_−ε1/ε2_at_633_nm": 0.5, "colour_CIELAB": {"L*": 82, "a*": -1, "b*": 34, "C*": 34}, "sunlight_absorbed_by_an_opaque_piece_percent": 38, "daylight_through_a_10_nm_film_percent": 50, "width_of_hyperbolic_range_eV": 0.73, "absorption_of_a_small_sphere_in_water_um2_per_um3": {"400 to 700 nm": 33, "700 to 1350 nm": 3.3}, "mean_interband_ε2_from_800_to_2500_nm": 20}, "ground_state": {"method": "r²SCAN", "program": "dft", "energy_above_hull_meV_per_atom": 14, "magnetic_order": "none"}, "notes_on_the_results": {"notes": ["The free electrons' plasma energy is 5.39 eV (6.5 across c and 1.8 along c). The plasmon is given for light polarised across c, where the crystal conducts best. That polarisation's ε₁ first rises through zero at 2.72 eV, but with an ε₂ of 4.1 that is too damped to count as a plasmon. With such a loss a zero counts only if its width is under a fifth of its energy, and this one's width is 1.86 eV. The lowest zero that is sharp, or has little loss, is the plasmon at 14.25 eV.", "Up to 8 eV, the mean ε₂ of the transitions between bands has local peaks of 38 at 0.7 eV and 8.1 at 4.4 eV. For light polarised across c, the ε₂ of the transitions between bands is already over 1 at 0.3 eV, the lowest energy that is looked at, so no onset is given. A clear window, in which it stays under 1 just above the plasmon, is looked for only where the plasmon lies under 5 eV.", "At 633 nm, by axis, ε is −10 + 4.5i across c and 3.8 + 24i along c. Depending on the polarisation, it reflects 79% across c and 54% along c, a contrast of 25 points.", "Between 0.5 and 5 eV, a small sphere of it in water absorbs with its most prominent peak at 2.36 eV, where its cross-section for each volume is 75 μm² per μm³ and ε is −3.5 + 2.5i for the polarisation that absorbs most. The sphere's plasmon needs ε₁ near −3.5 and a small ε₂.", "From 0.69 eV to 1.42 eV the crystal is hyperbolic: ε₁ is negative for one polarisation and positive for another, and in both larger in size than ε₂. The loss matters least at 1.01 eV, where ε is −48 + 24i across c and 21 + 11i along c. Its lower end is set by the negative ε₁, and just beyond it ε is −68 + 70i across c. Its upper end is set by the positive ε₁, and just beyond it ε is 16 + 16i along c."]}, "run_times": {"this_property": ["r²SCAN single point with independent-particle optics (6 atoms, 600 k-points, 84 bands, k·p interpolation between the k-points): 48 s on 4 vCPUs (AMD EPYC)."]}}